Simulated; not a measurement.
{"formula": "C5H9Br3O2", "space_group": "P2_1/m", "property": "orbital make-up of the electronic states", "method": {"name": "r²SCAN+rVV10, with Löwdin's projections of the states", "program": "our DFT code", "known_error": "In our tests on 61 crystals, our DFT code and VASP agreed within 0.05 eV on a centre and 1 point on a share nine times in ten, but another choice of orbitals often changes a share by 10 to 60% of itself, and typically moves a centre by 0.1 eV, or by 0.3 for an early metal's d and 0.7 for a metal's p."}, "notes": ["Our DFT code projects the states on free atoms' orbitals, made orthogonal by Löwdin's method, and our own script averages over energy, so counts and shares are approximate.", "A shell's centre is the mean energy of the middle 80% of its filled states, over all its element's atoms, and its marks are the means around their 10% and 90% points. Its count includes its share of the bonds, so a formally empty shell has one too.", "Energies are from the valence-band top, and states are counted down to −12 eV. A shell may have gaps between its marks, so its centre is a mean and needn't be a level. Weight in a distant band can pull a mark far out, and the centre too.", "The shares of the highest filled and the lowest empty state are means over any states that are degenerate with them. Those within 0.3 eV can differ, since a flatter band nearby can outweigh that state.", "The rest of the states lies in shells that aren't named, such as most elements' outer s, or in no orbital, as between the atoms.", "These states are calculated without spin–orbit coupling, which would split Br 4p.", "The remaining notes are on the crystal's structure and ground state.", "In a crystal of molecules, the gap in r²SCAN+rVV10 was typically 35 to 45% narrower than by G₀W₀ in our tests."], "caution": "Some of these results are doubtful; see the notes after them.", "structure": {"cell": {"a": 4.064, "b": 18.967, "c": 5.933, "beta": 106.84}, "sites": [["C", "2e", 0.0323, 0.25, 0.3684], ["C", "4f", 0.3461, 0.5202, 0.7674], ["C", "4f", 0.4949, 0.5724, 0.9631], ["H", "2e", 0.7619, 0.25, 0.3601], ["H", "4f", 0.0729, 0.5111, 0.7494], ["H", "4f", 0.235, 0.0834, 0.0238], ["H", "4f", 0.3512, 0.6218, 0.9324], ["H", "4f", 0.3733, 0.5397, 0.6005], ["O", "4f", 0.4734, 0.5454, 0.1836], ["Br", "2e", 0.058, 0.25, 0.0469], ["Br", "4f", 0.2388, 0.1654, 0.5334]], "relaxed_in": "r²SCAN+rVV10", "starting_structure": "a measured one from the Crystallography Open Database"}, "values": {"filled_shells": {"C 2p": {"electrons_per_atom": 2.7, "centre_eV": -5.55, "lower_mark_eV": -8.3, "upper_mark_eV": -2.6}, "H 1s": {"electrons_per_atom": 0.7, "centre_eV": -5.45, "lower_mark_eV": -10.3, "upper_mark_eV": -1.9}, "O 2p": {"electrons_per_atom": 4.5, "centre_eV": -3.87, "lower_mark_eV": -8.7, "upper_mark_eV": -0.6}, "Br 4p": {"electrons_per_atom": 5.0, "centre_eV": -2.65, "lower_mark_eV": -6.0, "upper_mark_eV": -1.4}}, "shares_within_0.3_eV_of_the_valence_band_top_percent": {"O 2p": 64, "C 2p": 21, "H 1s": 10, "Br 4p": 2, "the rest": 3}, "shares_within_0.3_eV_of_the_conduction_band_bottom_percent": {"Br 4p": 50, "C 2p": 9, "H 1s": 3, "O 2p": 1, "the rest": 37}, "shares_of_the_highest_filled_state_percent": {"O 2p": 64, "C 2p": 22, "H 1s": 10, "Br 4p": 1, "the rest": 3}, "shares_of_the_lowest_empty_state_percent": {"Br 4p": 50, "C 2p": 8, "H 1s": 4, "O 2p": 1, "the rest": 37}}, "ground_state": {"method": "r²SCAN+rVV10", "program": "our DFT code", "energy_above_hull_meV_per_atom": 257, "magnetic_order": "none"}, "notes_on_the_results": {"notes": ["What a shell has below the lowest energy that is counted, as in the 2s bands of N, O and F, is left out, so its count can be short. That limit may run through a band here, so the marks and centres of H 1s may depend on it.", "The remaining notes are on the crystal's structure and ground state.", "Its volume ends 7% smaller than in the measured structure from which it began. The calculation leaves out thermal and zero-point expansion."]}, "run_times": {"this_property": ["Our DFT code, r²SCAN+rVV10 single point with density of states (38 atoms, 105 k-points, 420-point k-mesh for the density of states): 36 s on 16 vCPUs (AMD EPYC)."]}}